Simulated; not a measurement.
{"formula": "Na2ZrI6", "space_group": "R-3", "property": "effective masses", "method": {"name": "r²SCAN+rVV10 without spin–orbit coupling or phonons, as the bare bands' conductivity masses, averaged over each edge's carriers at 300 K", "program": "The DFT code and BoltzTraP2 26.3.1", "known_error": "In our tests against HSE06 with spin–orbit coupling, r²SCAN's mean masses were 8% off for the electrons of 12 semiconductors and 13% off for the holes of nine, which were mostly too light."}, "notes": ["A carrier's mass is the harmonic mean over directions.", "The distance to the next band is the least at one k-point, among the states within 0.1 eV of the edge.", "Spin–orbit coupling on its heavy atoms can change the masses markedly.", "Coordinates of k are in the reciprocal axes of the conventional cell.", "The remaining notes are on the crystal's structure and ground state.", "The gap of a halide in r²SCAN+rVV10 is typically 25 to 35% too narrow, by our tests.", "With spin–orbit coupling a gap in r²SCAN+rVV10 is usually too narrow, so it needn't be nearer the real one than the gap without."], "caution": "The crystal's structure or ground state is in some doubt; see the notes after the results.", "structure": {"cell": {"a": 7.599, "c": 20.29}, "sites": [["Na", "6c", 0, 0, 0.3282], ["Zr", "3a", 0, 0, 0], ["I", "18f", 0.011, 0.3107, 0.0842]], "relaxed_in": "r²SCAN+rVV10", "starting_structure": "a calculated one, made by putting other elements into a structure from the Materials Project or the Crystallography Open Database and relaxing it with the learned potential PET-OMat"}, "values": {"electron_mass_mₑ": 3.0, "electron_masses_by_direction_mₑ": {"in the ab plane": 2.2, "along c": 11}, "electron_density_of_states_mass_mₑ": 6.5, "effective_density_of_conduction_states_at_300_K_per_cm3": 4.1e+20, "conduction_bottom_at": "zone-boundary point k = (0.5, 0, 0.5)", "distance_to_the_next_conduction_band_eV": 0.02, "hole_mass_mₑ": 0.83, "hole_masses_by_direction_mₑ": {"in the ab plane": 1.9, "along c": 0.39}, "hole_density_of_states_mass_mₑ": 1.1, "effective_density_of_valence_states_at_300_K_per_cm3": 2.7e+19, "valence_top_at": "Γ", "distance_to_the_next_valence_band_eV": 0.12}, "ground_state": {"method": "r²SCAN+rVV10", "program": "dft", "energy_above_hull_meV_per_atom": 0, "magnetic_order": "none"}, "notes_on_the_results": {"notes": ["The remaining notes are on the crystal's structure and ground state.", "Learned potentials relaxed some other structures of this formula and put them higher, and DFT didn't calculate them, so one may still be lower."]}, "run_times": {"this_property": ["r²SCAN+rVV10 single point with band energies (9 atoms, 3×3×3 k-mesh, bands at 35 k-points): 8 s on 4 vCPUs (AMD EPYC).", "r²SCAN+rVV10 single point with band energies, 5 runs (9 atoms, 3×3×3 k-mesh): from 6 s (bands at 45 k-points) to 18 s (bands at 320 k-points) on 16 vCPUs (AMD EPYC), summing to 62 s.", "BoltzTraP2, band interpolation and Boltzmann transport (9 atoms, 8 bands, 509 irreducible k-points): 29 s on 4 vCPUs (AMD EPYC).", "Together these used 19 vCPU-minutes."]}}